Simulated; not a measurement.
{"film": "amorphous In–Ga oxide (In:Ga = 3:1)", "defect": "one added H", "method": "Plane-wave PAW DFT in VASP 6.6.1, with the potentials In_d, Ga_d_GW, Zn, O and H, at 450 eV, in a periodic amorphous cell of about 72 metal atoms, made self-consistent at the one k-point (¼, ¼, ¼). Each run begins with a rough one in PBEsol, which in a charged cell gives a BRMIX warning, as it starts from neutral atoms. Every run is a single point at a structure that r²SCAN relaxed in our DFT code, in a cell that a learned potential had quenched. A defect's structure is a minimum from a search about one site. It needn't be the lowest there, nor its charge the stable one. The cell has one defect for about 100 O, and a uniform background cancels any charge. Its O are matched to the perfect film's by the least movement, which also names any vacant site, and a distance from the defect is from the nearest of that site and its H. r²SCAN and LAK are meta-GGAs, and HSE06 is a screened hybrid. A quadrupole coupling, as NMR sees it, is C_Q = eQV_zz/h, where V_zz is the largest principal value in size of the electric field gradient at the nucleus, with the atoms at rest and no spin. η is that tensor's asymmetry, from 0 to 1, and near 1 the sign of C_Q means little. Q is 2.85783 for ²H, −25.58 for ¹⁷O, 772 for ¹¹⁵In, 107 for ⁷¹Ga and 122 for ⁶⁷Zn, in mb (Pyykkö, Mol. Phys. 116, 1328, 2018), the last good to 8%. The cores are frozen, so their polarisation is left out. The atoms described are any H, any hydroxyl's O, the nearest metal to any H on metal and, where electrons are trapped, the nearby metal or pair of metals whose spheres gain most s electrons in r²SCAN. Beside an H, those must also match the metals that hold the electrons in our DFT code. If that leaves no O or no metal, the most changed one is added, which is that within 4 Å whose 1s level the defect moves most, up or down. In, Ga and Zn count as bonded to O within 2.65, 2.35 and 2.5 Å, and to H within 2.45, 2.2 and 2.25, and H to O within 1.3.", "film's_making": "The film is modelled by 8 cubic, periodic and stoichiometric cells of 180 atoms, with no surface and no hydrogen of their own. A learned potential cooled each from a melt, at 10 K/ps from 1,900 to 700 K, at no pressure. r²SCAN relaxed the cells to zero pressure, though a cube keeps a shear stress of about 1 GPa, and aged them: it put a vacancy (neutral, and +2) or a proton at each O, or a hydride beside each metal atom, relaxed, undid that and relaxed again, and kept any form that was over 0.04 eV lower with no O–O or metal–metal bond. A wider search can still find lower ones. A sputtered or ALD film isn't made so, and its structure may differ.", "known_errors": "Against PySCF's r²SCAN with all electrons in 11 small molecules, the gradients at In, Ga and Zn were on average 10 to 12% too small with the usual potentials, and 2 to 4% with semicore ones, which free the next s and p shells. With either they were about 4% too small at O, and 3% too large at H. In four cells of amorphous InGaZnO₄, semicore potentials raised In's by 10%, Ga's by 9% and Zn's by 4%. No value here is corrected for that. In five defects' cells with the usual potentials, a cutoff of 600 eV or four k-points moved an element's in r²SCAN by under 1% on average. No larger cell was tried, and no second code has repeated a film.", "lab_check": "Against seven measured couplings of Zn, Ga and O in crystalline oxides and hydroxides, r²SCAN's median miss was 20%, which misses our bar of 15%, LAK's 20% and HSE06's 18%. r²SCAN's were 20 to 26% too small at three Ga, 43% at the one Zn, and up to 17% too large at three O. With semicore potentials, which we tried afterwards, its median miss was 18%. We found none at In or H, or in a film.", "series": "Quadrupole couplings: added H atoms in amorphous In–Ga oxide (In:Ga = 3:1)", "cell": {"name": "cell 4, site 145", "atoms_with_no_defect": "In54 Ga18 O108", "side_Å": 13.26, "film's_density_g/cm³": 6.51}, "charge": "−1", "hydrogen_is": "a hydroxyl", "atoms_within_4_Å_of_the_defect_or_described_below,_by_their_numbers_in_this_cell,_xyz_in_Å": "H 180: 0.00 0.00 0.00; O 145: -0.76 0.62 0.12; O 116: 1.50 -1.19 -0.01; In 51: -0.10 2.02 1.57; O 123: -1.87 -1.81 -0.09; In 29: -0.61 1.84 -1.76; In 27: 0.03 -2.56 0.57; O 96: 1.00 2.49 -0.38; In 25: -2.43 -0.32 1.26; O 76: -0.80 -1.65 2.27; O 101: 1.29 0.85 2.57; O 118: -1.63 0.12 -2.56; O 138: 1.05 0.85 -2.74; In 43: 2.70 -0.42 1.54; O 149: -1.66 1.02 2.77; In 34: 2.65 1.74 -1.57; In 52: 0.00 -0.95 -3.41; O 79: 1.14 -2.42 -2.53; In 38: -0.05 -0.27 3.73; O 177: -1.89 3.16 -0.78; Ga 64: -2.62 -2.16 -1.67; O 167: 3.61 1.31 0.41; In 47: 2.94 -2.11 -1.40; In 10: 4.63 0.60 3.17", "about_this_form": ["In r²SCAN this form's highest filled level lies over the conduction edge or within 0.3 eV of it, so in a larger cell the band may take its electrons.", "Its H is bonded as at charge +1, and metals nearby trap the two further electrons. Except in Ga-rich films with no In, such forms nearly always lie over their site's form at +1 in HSE06, even with the Fermi level at the conduction edge.", "The film doesn't go back once this defect is undone, so its changes include a lasting rearrangement."], "nuclei": [{"nucleus": "²H of atom 180", "is": "a hydroxyl's H", "neighbours_(and_how_many_O_each_metal_has)": "nearest O at 0.984 and 1.92 Å; its O has In at 2.12 Å (5 O), In at 2.23 Å (6 O), In at 2.25 Å (6 O)", "C_Q_MHz": {"r²SCAN": 0.236, "LAK": 0.235, "HSE06": 0.238}, "η": {"r²SCAN": 0.02, "LAK": 0.03, "HSE06": 0.02}}, {"nucleus": "¹⁷O of atom 145", "is": "a hydroxyl's O", "neighbours_(and_how_many_O_each_metal_has)": "In at 2.12 Å (5 O), In at 2.23 Å (6 O), In at 2.25 Å (6 O); H at 0.984 Å", "from_the_defect_Å": 0.98, "in_the_perfect_film": "In at 2.11 Å (6 O), In at 2.24 Å (6 O), In at 2.26 Å (6 O), In at 2.32 Å (5 O)", "moved_from_there_Å": 0.43, "in_the_perfect_film_in_r²SCAN": {"C_Q_MHz": -1.5, "η": 0.71}, "C_Q_MHz": {"r²SCAN": -6.11, "LAK": -6.45, "HSE06": -6.04}, "η": {"r²SCAN": 0.25, "LAK": 0.23, "HSE06": 0.24}}, {"nucleus": "¹¹⁵In of atom 10", "is": "a metal with a share of the trapped electrons", "neighbours": "O at 2.13, 2.21, 2.27 and 2.27 Å; nearest metal In at 2.72 Å", "from_the_defect_Å": 5.64, "in_the_perfect_film": "O at 2.14, 2.17, 2.18, 2.18, 2.20 and 2.40 Å; nearest metal In at 3.21 Å", "moved_from_there_Å": 0.3, "s_electrons_gained_in_r²SCAN": 0.23, "in_the_perfect_film_in_r²SCAN": {"C_Q_MHz": 119, "η": 0.44}, "C_Q_MHz": {"r²SCAN": -274, "LAK": -296, "HSE06": -304}, "η": {"r²SCAN": 0.25, "LAK": 0.22, "HSE06": 0.24}}, {"nucleus": "¹¹⁵In of atom 43", "is": "a metal with a share of the trapped electrons", "neighbours": "O at 2.11, 2.15, 2.16, 2.25 and 2.35 Å; nearest metal In at 2.72 Å", "from_the_defect_Å": 3.14, "in_the_perfect_film": "O at 2.09, 2.11, 2.15, 2.17 and 2.32 Å; nearest metal In at 3.22 Å", "moved_from_there_Å": 1.51, "s_electrons_gained_in_r²SCAN": 0.05, "in_the_perfect_film_in_r²SCAN": {"C_Q_MHz": -131, "η": 0.36}, "C_Q_MHz": {"r²SCAN": -175, "LAK": -186, "HSE06": -192}, "η": {"r²SCAN": 0.3, "LAK": 0.28, "HSE06": 0.3}}], "other_atoms_within_4_Å": {"columns": "the atom (and its neighbours), its distance from the defect in Å, C_Q in MHz in the perfect film in r²SCAN, the same here in r²SCAN, LAK and HSE06, and η here in r²SCAN", "rows": ["O 116 (In3, was In4) 1.92 3.40 -3.30 -3.12 -3.47 0.96", "In 51 (5 O, was 6 O) 2.56 280 -221 -217 -232 0.54", "O 123 (In2Ga) 2.60 5.77 5.81 5.45 6.01 0.22", "In 29 (6 O) 2.62 -102 -148 -146 -155 0.83", "In 27 (5 O) 2.62 189 -103 -102 108 0.97", "O 96 (In4) 2.71 1.86 2.70 -2.49 2.94 0.95", "In 25 (6 O) 2.76 -140 -129 -128 135 0.98", "O 76 (In4) 2.91 3.04 2.54 2.35 2.65 0.42", "O 101 (In3, was In3Ga) 3.00 2.44 3.21 2.92 3.40 0.48", "O 118 (In2Ga) 3.03 3.48 3.35 3.17 3.52 0.34", "O 138 (In4) 3.06 2.18 -1.87 -1.72 -2.00 0.64", "O 149 (In4) 3.39 -3.16 -3.58 -3.38 -3.72 0.52", "In 34 (7 O, was 6 O) 3.54 128 156 155 165 0.64", "In 52 (6 O) 3.54 -168 -202 -200 -215 0.94", "O 79 (In2Ga) 3.68 4.84 4.76 4.42 5.04 0.11", "In 38 (6 O) 3.74 174 201 200 211 0.54", "O 177 (In3, was In4) 3.77 3.45 5.23 4.77 5.55 0.36", "Ga 64 (4 O) 3.78 -18.5 -20.1 -20.3 -21.0 0.47", "O 167 (In4) 3.86 1.58 1.63 1.55 1.64 0.34", "In 47 (6 O) 3.88 -120 -76 -74 -81 0.84"]}, "run_times": ["r²SCAN ground state, with core levels and field gradients, in VASP, 2 runs (180 to 181 atoms): 552 to 848 s each on 16 vCPUs (AMD EPYC).", "LAK ground state, with core levels and field gradients, in VASP (181 atoms): 1,014 s on 16 vCPUs (AMD EPYC).", "HSE06 ground state, with core levels and field gradients, in VASP (181 atoms): 3,075 s on 16 vCPUs (Intel Xeon)."]}